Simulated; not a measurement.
{"material": "amorphous In₃₆Al₂₇Si₂₃Sn₁₄ oxide", "family": "amorphous oxide semiconductors", "design": {"base": "In", "second": "Al", "second_percent": 27, "third": "Sn", "third_percent": 14, "fourth": "Si", "fourth_percent": 23}, "nominal_atomic_percent": {"Al": 10.06, "In": 13.41, "O": 62.76, "Si": 8.57, "Sn": 5.21}, "method": "One cell of this glass, which learned potentials quenched from the melt and DFT then relaxed. One cell's values scatter about the glass's. Springs kept the hot anions from pairing. So fast a quench leaves more disorder than a real glass has, and the composition may really crystallise or unmix. VASP then calculated the cells in r²SCAN+rVV10 at one k-point, without spin. A cell counts as relaxed if no force is over 0.15 eV/Å. A learned potential proposes how the ions follow a strain or a field, and directions in which it slides are pinned. That can leave one cell's modulus a fifth too high. The moduli are Voigt's averages, an upper bound. Neighbours are counted within 1.32 times the cation's usual distance to its three nearest anions, and their means are over the cations. The mean bond length averages each kind of bond's median. The formation energy is from the elements' crystals and molecules, whose runs had their own cutoff and k-meshes, with no correction. The electrons' responses are plain r²SCAN's. The spectrum is of independent electrons on a finer mesh, with the empty bands raised by HSE06's shift. Tauc's line is fitted where α is 30,000 to 200,000 per cm, and no gap is given where it ends well below the cells' lowest transitions. The index is at 633 nm, from ε∞ in a finite field, with that spectrum's dispersion.", "check_against_measurements": {"summary": "Against measurements on dense films and bulk glasses of oxides and oxynitrides, this method's mean error, and its root-mean-square error in a change, were: density 1% low and 5% (45 cases); Young's modulus 18% low and 21% (29 cases); index 1% high and 3% (34 cases); dielectric constant κ 3% low and 37% (76 cases); Tauc gap 13% low and 23% (31 cases, and 1 with no value). Over amorphous materials of all sorts, they were 1% high and 2% for 50 bond lengths, and 1% high and 13% for 53 coordination numbers. No formation energy or thermal conductivity was compared.", "properties": {"density": {"bar": "met", "least_change_taken_as_resolved": "12%"}, "Young's modulus": {"bar": "missed, with an error in a change of 21% (23% among films), against a bar of 11% and 64% for predicting no change", "least_change_taken_as_resolved": "26%"}, "refractive index": {"bar": "missed, with an error in a change of 4.1% among films, against a bar of 3.5% and 19% for predicting no change", "least_change_taken_as_resolved": "7%"}, "dielectric constant κ": {"bar": "missed, with an error in a change of 37% (45% among films), against a bar of 15% and 90% for predicting no change", "least_change_taken_as_resolved": "57%"}, "mean bond length": {"bar": "missed, with an error in a change of 2.7% among films, against a bar of 2% and 22% for predicting no change", "least_change_taken_as_resolved": "4%"}, "mean coordination number": {"bar": "missed, with an error in a change of 13% (15% among films), against a bar of 10% and 69% for predicting no change", "least_change_taken_as_resolved": "17%"}}}, "atoms_in_the_cell": {"Al": 10, "In": 14, "O": 64, "Si": 9, "Sn": 5}, "density_g_per_cm3": 4.766, "youngs_modulus_gpa": 102.515, "mean_coordination": 4.921, "mean_bond_length_angstrom": 1.952, "formation_energy_ev_per_atom": -2.415, "bulk_modulus_gpa": 102.8, "shear_modulus_gpa": 38.43, "failures": [], "structure_from_the_learned_potential": {"cubic_cell_side_angstrom": 10.941, "positions_angstrom": {"Al": [[9.161, 10.898, 5.952], [5.534, 0.383, 0.671], [7.803, 0.641, 3.165], [0.63, 6.643, 8.238], [8.136, 1.676, 8.642], [0.411, 8.733, 10.545], [0.063, 0.084, 3.729], [8.491, 2.807, 4.65], [0.489, 3.097, 4.988], [9.76, 4.017, 10.446]], "In": [[0.083, 3.106, 7.92], [2.225, 8.922, 3.163], [5.182, 3.737, 0.429], [5.719, 6.741, 6.034], [6.713, 9.943, 8.714], [8.735, 5.158, 2.065], [4.282, 5.953, 8.91], [6.054, 1.39, 6.262], [5.608, 9.733, 3.358], [0.147, 2.111, 1.702], [1.207, 10.145, 7.028], [8.911, 10.818, 0.565], [8.861, 7.289, 9.938], [4.063, 1.359, 8.855]], "O": [[4.404, 0.073, 2.013], [9.302, 2.861, 9.199], [0.59, 3.968, 9.901], [9.705, 0.54, 2.386], [1.332, 8.26, 1.044], [8.804, 5.44, 10.755], [0.186, 0.997, 8.221], [4.201, 2.549, 7.063], [5.52, 5.155, 7.389], [1.781, 10.93, 3.052], [9.886, 3.189, 5.981], [6.36, 4.96, 1.882], [1.101, 9.92, 9.433], [0.791, 4.545, 4.144], [2.118, 6.314, 5.553], [8.116, 4.907, 7.731], [6.123, 4.701, 9.729], [8.709, 1.049, 4.701], [4.697, 2.901, 2.367], [0.085, 7.181, 9.79], [6.787, 8.512, 7.206], [10.26, 6.69, 1.951], [6.008, 8.051, 4.509], [3.442, 4.322, 10.311], [6.83, 3.133, 5.398], [1.6, 6.796, 3.1], [6.755, 2.681, 8.142], [5.328, 9.897, 10.541], [3.965, 7.336, 7.094], [2.109, 5.827, 8.933], [8.897, 9.152, 5.685], [5.355, 0.167, 7.778], [6.97, 8.136, 9.853], [7.907, 9.702, 3.193], [7.841, 0.401, 9.798], [8.781, 4.522, 4.206], [2.731, 0.53, 6.99], [10.833, 0.853, 10.903], [9.322, 7.772, 7.907], [2.521, 8.979, 5.352], [10.887, 10.894, 5.608], [7.067, 0.416, 1.495], [9.739, 3.532, 1.178], [7.674, 2.553, 3.01], [5.329, 5.428, 4.287], [1.591, 2.867, 6.358], [1.528, 5.588, 0.742], [6.169, 0.538, 4.311], [6.22, 8.139, 1.399], [8.163, 0.568, 7.239], [2.29, 1.369, 9.821], [3.395, 1.894, 4.672], [0.288, 1.894, 3.824], [2.094, 2.594, 1.576], [10.882, 9.208, 3.48], [10.447, 6.725, 4.885], [4.483, 7.301, 10.408], [9.656, 9.019, 10.932], [4.114, 8.222, 2.808], [7.948, 6.755, 5.833], [10.836, 5.274, 7.377], [7.903, 6.827, 3.007], [5.137, 1.776, 10.622], [1.381, 8.016, 7.378]], "Si": [[1.916, 4.877, 10.288], [8.264, 8.081, 6.74], [2.954, 1.934, 6.216], [2.6, 7.675, 6.293], [5.656, 8.29, 10.842], [0.96, 6.083, 4.443], [0.898, 0.61, 9.654], [6.699, 4.321, 8.232], [0.875, 6.789, 1.596]], "Sn": [[6.06, 3.669, 3.573], [9.268, 5.272, 6.058], [3.182, 1.491, 2.73], [9.182, 8.215, 3.63], [5.802, 6.842, 2.874]]}}, "structure_relaxed_by_dft": {"cubic_cell_side_angstrom": 10.93, "positions_angstrom": {"Al": [[9.155, 10.89, 5.952], [5.519, 0.379, 0.671], [7.796, 0.655, 3.167], [0.651, 6.624, 8.236], [8.126, 1.666, 8.648], [0.402, 8.717, 10.525], [0.063, 0.084, 3.728], [8.485, 2.811, 4.653], [0.486, 3.095, 4.984], [9.748, 4.007, 10.445]], "In": [[0.074, 3.106, 7.912], [2.234, 8.917, 3.146], [5.181, 3.728, 0.431], [5.713, 6.738, 6.025], [6.721, 9.933, 8.697], [8.721, 5.156, 2.061], [4.282, 5.938, 8.897], [6.037, 1.391, 6.253], [5.61, 9.728, 3.349], [0.151, 2.097, 1.696], [1.215, 10.13, 7.013], [8.891, 10.782, 0.589], [8.842, 7.271, 9.921], [4.058, 1.349, 8.852]], "O": [[4.39, 0.067, 2.015], [9.289, 2.855, 9.199], [0.585, 3.961, 9.898], [9.689, 0.545, 2.396], [1.333, 8.255, 1.033], [8.784, 5.426, 10.749], [0.172, 1.002, 8.2], [4.194, 2.567, 7.081], [5.529, 5.149, 7.375], [1.784, 10.924, 3.053], [9.874, 3.181, 5.974], [6.352, 4.958, 1.879], [1.082, 9.9, 9.401], [0.789, 4.541, 4.143], [2.136, 6.303, 5.542], [8.127, 4.917, 7.734], [6.118, 4.692, 9.721], [8.702, 1.054, 4.705], [4.692, 2.898, 2.366], [0.082, 7.158, 9.779], [6.758, 8.515, 7.18], [10.244, 6.684, 1.939], [6.001, 8.053, 4.504], [3.446, 4.3, 10.307], [6.823, 3.134, 5.401], [1.592, 6.797, 3.096], [6.758, 2.679, 8.128], [5.317, 9.886, 10.529], [3.966, 7.331, 7.098], [2.116, 5.803, 8.926], [8.877, 9.15, 5.661], [5.347, 0.163, 7.771], [6.952, 8.116, 9.826], [7.897, 9.698, 3.172], [7.832, 0.393, 9.807], [8.772, 4.526, 4.206], [2.735, 0.531, 6.959], [10.813, 0.833, 10.893], [9.293, 7.803, 7.906], [2.52, 8.972, 5.343], [10.877, 10.877, 5.598], [7.046, 0.424, 1.504], [9.741, 3.529, 1.191], [7.664, 2.56, 3.012], [5.321, 5.426, 4.285], [1.586, 2.87, 6.355], [1.541, 5.58, 0.751], [6.161, 0.546, 4.306], [6.232, 8.124, 1.388], [8.158, 0.55, 7.249], [2.277, 1.362, 9.798], [3.417, 1.924, 4.671], [0.301, 1.892, 3.819], [2.099, 2.585, 1.559], [10.875, 9.203, 3.462], [10.445, 6.727, 4.891], [4.469, 7.282, 10.403], [9.635, 8.993, 10.924], [4.112, 8.196, 2.783], [7.937, 6.751, 5.83], [10.83, 5.273, 7.367], [7.892, 6.822, 3.011], [5.134, 1.772, 10.611], [1.38, 7.996, 7.366]], "Si": [[1.92, 4.856, 10.287], [8.242, 8.089, 6.726], [2.958, 1.953, 6.214], [2.605, 7.667, 6.287], [5.644, 8.279, 10.825], [0.966, 6.081, 4.441], [0.882, 0.603, 9.633], [6.706, 4.32, 8.223], [0.875, 6.783, 1.592]], "Sn": [[6.05, 3.67, 3.575], [9.264, 5.278, 6.053], [3.18, 1.496, 2.734], [9.173, 8.211, 3.621], [5.796, 6.841, 2.868]]}}, "run_times": ["melt and quench on the learned potential PET-MAD-S 1.6 (with VASP's single points, to correct its pressure), 6 runs (99 to 102 atoms): 2,763 to 4,845 s each on 16 vCPUs (AMD EPYC, Intel Xeon).", "r²SCAN+rVV10 relaxation in VASP, 6 runs (99 to 102 atoms): 516 to 4,507 s each on 16 vCPUs (AMD EPYC, Intel Xeon).", "r²SCAN response to a field in VASP, 4 runs (99 to 102 atoms): 898 to 2,248 s each on 16 vCPUs (AMD EPYC, Intel Xeon).", "r²SCAN+rVV10 force constants in VASP, 4 runs (99 to 102 atoms): 571 to 1,429 s each on 16 vCPUs (AMD EPYC, Intel Xeon).", "r²SCAN+rVV10 elastic constants in VASP, with no result: 983 s on 16 vCPUs (Intel Xeon).", "HSE06 levels in VASP, 4 runs (99 to 102 atoms): 131 to 280 s each on 16 vCPUs (AMD EPYC, Intel Xeon).", "r²SCAN optical spectrum in VASP, 4 runs (99 to 102 atoms): 1,244 to 1,596 s each on 16 vCPUs (AMD EPYC).", "r²SCAN+rVV10 elastic constants in VASP, 5 runs (99 to 102 atoms): 1,428 to 1,815 s each on 16 vCPUs (AMD EPYC)."]}